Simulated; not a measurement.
{"formula": "ZrSnO3", "space_group": "R-3", "property": "orbital make-up of the electronic states", "method": {"name": "r²SCAN+rVV10, with Löwdin's projections of the states", "program": "our DFT code", "known_error": "In our tests on 61 crystals, our DFT code and VASP agreed within 0.05 eV on a centre and 1 point on a share nine times in ten, but another choice of orbitals often changes a share by 10 to 60% of itself, and typically moves a centre by 0.1 eV, or by 0.3 for an early metal's d and 0.7 for a metal's p."}, "notes": ["Our DFT code projects the states on free atoms' orbitals, made orthogonal by Löwdin's method, and our own script averages over energy, so counts and shares are approximate.", "A shell's centre is the mean energy of the middle 80% of its filled states, over all its element's atoms, and its marks are the means around their 10% and 90% points. Its count includes its share of the bonds, so a formally empty shell has one too.", "What a shell has below the lowest energy that is counted, as in the 2s bands of N, O and F, is left out, so its count can be short.", "Energies are from the valence-band top, and states are counted down to −12 eV, or −17 for Sn 5s. A shell may have gaps between its marks, so its centre is a mean and needn't be a level. Weight in a distant band can pull a mark far out, and the centre too.", "The shares of the highest filled and the lowest empty state are means over any states that are degenerate with them. Those within 0.3 eV can differ, since a flatter band nearby can outweigh that state.", "The rest of the states lies in shells that aren't named, such as most elements' outer s, or in no orbital, as between the atoms. Most metals' empty p shells aren't projected on, so their neighbours' counts and shares take in part of that weight.", "These states are calculated without spin–orbit coupling, which would split Sn 5p.", "The remaining notes are on the crystal's structure and ground state.", "The gap in r²SCAN+rVV10 is typically 20 to 30% too narrow, by our tests."], "values": {"filled_shells": {"Zr 4d": {"electrons_per_atom": 1.8, "centre_eV": -4.64, "lower_mark_eV": -6.3, "upper_mark_eV": -2.8}, "Sn 5s": {"electrons_per_atom": 1.6, "centre_eV": -4.51, "lower_mark_eV": -7.6, "upper_mark_eV": -0.8}, "Sn 5p": {"electrons_per_atom": 1.1, "centre_eV": -3.51, "lower_mark_eV": -5.6, "upper_mark_eV": -1.0}, "O 2p": {"electrons_per_atom": 4.9, "centre_eV": -3.82, "lower_mark_eV": -6.0, "upper_mark_eV": -2.2}}, "shares_within_0.3_eV_of_the_valence_band_top_percent": {"Sn 5s": 46, "O 2p": 33, "Sn 5p": 18, "Zr 4d": 1, "the rest": 2}, "shares_within_0.3_eV_of_the_conduction_band_bottom_percent": {"Zr 4d": 47, "Sn 5p": 39, "O 2p": 7, "Sn 5s": 1, "the rest": 6}, "shares_of_the_highest_filled_state_percent": {"Sn 5s": 47, "O 2p": 34, "Sn 5p": 18, "the rest": 1}, "shares_of_the_lowest_empty_state_percent": {"Zr 4d": 46, "Sn 5p": 42, "O 2p": 4, "Sn 5s": 1, "the rest": 6}}, "structure": {"cell": {"a": 5.425, "c": 20.283}, "sites": [["Zr", "6c", 0, 0, 0.1677], ["Sn", "6c", 0, 0, 0.392], ["O", "18f", 0.0017, 0.3425, 0.5542]], "relaxed_in": "r²SCAN+rVV10", "starting_structure": "a calculated one from the Alexandria database"}, "ground_state": {"method": "r²SCAN+rVV10", "program": "our DFT code", "energy_above_hull_meV_per_atom": 165, "magnetic_order": "none"}, "run_times": {"this_property": ["Our DFT code, r²SCAN+rVV10 single point with density of states (10 atoms, 6×6×6 k-mesh, 12×12×12 k-mesh for the density of states): 14 s on 16 vCPUs (AMD EPYC)."]}}